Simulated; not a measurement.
{"formula": "La2ZrS5", "space_group": "Pnma", "property": "the band gap in the modified Becke–Johnson potential, a semilocal stand-in for a hybrid", "method": {"name": "the mBJ potential, starting from the crystal as relaxed in r²SCAN", "program": "VASP 6.6.1", "run_in": "mBJ", "in_general": "Tran and Blaha's potential (2009) is made for gaps. It is self-consistent on the ground state's structure and magnetic order, without spin–orbit coupling. In our tests against measured gaps, it erred by 0.2 eV without bias for 29 common s–p semiconductors, where r²SCAN was 0.55 too low. mBJ averaged 0.7 too low for wide-gap insulators, 0.4 for empty d shells and 1.3 for copper(I). Open d shells can be far off. VASP gives the potential and its levels, and our own scripts find the band edges.", "caveats": ["The authors of mBJ fitted its two parameters to the measured band gaps of 23 solids, and this crystal may have been among them."]}, "values": {"band_gap_in_mBJ_in_eV": 1.66, "excess_of_the_least_direct_gap_over_the_band_gap_in_mBJ_in_eV": 0}, "structure": {"cell": {"a": 11.599, "b": 8.224, "c": 7.445}, "sites": [["La", "8d", 0.1724, 0.0013, 0.0529], ["Zr", "4c", 0.0093, 0.25, 0.5729], ["S", "4c", 0.0046, 0.25, 0.9417], ["S", "4c", 0.19, 0.25, 0.3576], ["S", "4c", 0.2932, 0.25, 0.8368], ["S", "8d", 0.0762, 0.5339, 0.6739]], "relaxed_in": "r²SCAN", "starting_structure": "a measured one from the Crystallography Open Database"}, "notes_on_the_results": {"notes": ["Band gap in mBJ, by VASP, on the structure that r²SCAN gave: 1.66 eV, direct, at Γ.", "The potential's strength c, which follows from the cell's mean of |∇ρ|/ρ, is 1.23. Becke and Johnson's own potential has c = 1.", "Band gap in r²SCAN itself, by our DFT code in the ground state: 1.42 eV, direct, at Γ."]}, "run_times": {"this_calculation": ["VASP, mBJ ground state and band-edge search (32 atoms, 18 k-points): 94 min on 16 vCPUs (AMD EPYC)."]}}